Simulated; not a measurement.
{"formula": "C7H14ClN10O6Sm", "space_group": "P-1", "property": "refractive index and optical absorption", "method": {"name": "r²SCAN+rVV10 by independent particles, moved to HSE06's gap, without excitons, local fields, phonons or spin–orbit coupling", "program": "our DFT code", "known_error": "We have no test with 4f electrons held in the core, and in our tests on 54 other crystals with direct gaps over 1.2 eV, it missed the refractive index measured below the gap by 3% on average."}, "notes": ["Local fields would lower the index and the absorption most for light polarised perpendicular to its layers. In our tests on four layered semiconductors, that index less the one within the layers was 0.2 to 0.6 too high, so a large birefringence may be half the real one, and a small one many times too small or of the wrong sign. The 4f electrons of Sm are held in the core, so every transition from or to them is missing, and the real crystal can absorb light below these onsets.", "Coordinates of k are in the reciprocal axes of the conventional cell.", "The remaining notes are on the crystal's structure and ground state.", "Sm is calculated as trivalent, with its 4f electrons held in the core, so their moment and levels are left out. Its PAW file is pslibrary's, regenerated with an added f projector that was set by agreement with VASP.", "Sm's empty 4f level may really lie below the conduction band, and narrow the gap.", "The gap in r²SCAN+rVV10 is usually too narrow, unless a real 4f level lies inside it."], "values": {"refractive_index_at_long_wavelengths": 1.7, "electronic_permittivity": 2.87, "refractive_index_at_589_nm": 1.72, "refractive_index_at_589_nm_by_polarisation": {"at 32° from a": 1.59, "at 48° from c": 1.74, "at 40° from b": 1.81}, "birefringence_at_long_wavelengths": 0.202, "birefringence_at_589_nm": 0.217, "abbe_number": 43, "onset_of_direct_absorption_at_1_per_μm_eV": 5.36, "onset_above_band_gap_eV": 0.02, "onset_of_direct_absorption_at_10_per_μm_eV": 5.45, "direct_absorption_at_589_nm_per_μm": 0, "efficiency_of_an_ideal_solar_cell_0.5_μm_thick_by_direct_absorption_percent": 0.0}, "structure": {"cell": {"a": 8.777, "b": 9.827, "c": 9.984, "alpha": 65.16, "beta": 85.29, "gamma": 71.36}, "sites": [["Sm", "2i", 0.1095, 0.1759, 0.0605], ["C", "2i", 0.0866, 0.548, 0.7975], ["C", "2i", 0.1238, 0.0405, 0.7784], ["C", "2i", 0.1744, 0.6359, 0.6682], ["C", "2i", 0.2413, 0.102, 0.6672], ["C", "2i", 0.3009, 0.5893, 0.0327], ["C", "2i", 0.3293, 0.4419, 0.5627], ["C", "2i", 0.3705, 0.912, 0.5499], ["O", "2i", -0.009, 0.6284, 0.8571], ["O", "2i", 0.0725, 0.9379, 0.7722], ["O", "2i", 0.0869, 0.0994, 0.871], ["O", "2i", 0.1212, 0.4022, 0.837], ["O", "2i", 0.1626, 0.691, 0.0686], ["O", "2i", 0.2694, 0.8989, 0.1341], ["N", "2i", 0.1183, 0.6369, 0.4332], ["N", "2i", 0.1852, 0.1342, 0.4193], ["N", "2i", 0.1825, 0.5523, 0.362], ["N", "2i", 0.21, 0.5701, 0.5605], ["N", "2i", 0.2357, 0.054, 0.3419], ["N", "2i", 0.2687, 0.0473, 0.5516], ["N", "2i", 0.3126, 0.4303, 0.4367], ["N", "2i", 0.3511, 0.915, 0.4173], ["N", "2i", 0.4467, 0.3493, 0.6699], ["N", "2i", 0.4692, 0.794, 0.6635], ["H", "2i", 0.1031, 0.7595, 0.6126], ["H", "2i", 0.1503, 0.6346, 0.1772], ["H", "2i", 0.1918, 0.2301, 0.6152], ["H", "2i", 0.217, 0.8375, 0.1092], ["H", "2i", 0.2883, 0.6289, 0.7122], ["H", "2i", 0.2772, 0.4833, 0.0417], ["H", "2i", 0.3561, 0.0694, 0.7261], ["H", "2i", 0.3282, 0.6556, 0.9201], ["H", "2i", 0.3678, 0.8917, 0.0803], ["H", "2i", 0.4041, 0.556, 0.1072], ["H", "2i", 0.4166, 0.3292, 0.7754], ["H", "2i", 0.4435, 0.2881, 0.3629], ["H", "2i", 0.4976, 0.8161, 0.7475], ["H", "2i", 0.473, 0.7451, 0.3435], ["Cl", "2i", 0.4301, 0.1756, 0.0434]], "relaxed_in": "r²SCAN+rVV10", "starting_structure": "a measured one from the Crystallography Open Database"}, "ground_state": {"method": "r²SCAN+rVV10", "program": "our DFT code", "energy_above_hull_meV_per_atom": 209, "magnetic_order_without_4f_moments": "none"}, "notes_on_the_results": {"notes": ["Every transition is moved up by 1.11 eV, which makes the least direct gap 5.36 eV, as in HSE06. The band gap in HSE06 is 5.34 eV, and without phonons nothing is absorbed between the two.", "The transition across r²SCAN+rVV10's least direct gap, at the zone-boundary point k = (0, 0, 0.5), is weak: its Kane energy 2|p|²/m is 0.32 eV, as a mean over polarisations. The first transition at that point whose mean Kane energy is 1 eV or more lies 1.72 eV higher. But absorption is strong just above that gap, so the transition across the least direct gap doesn't describe the edge.", "Some polarisation reaches 1 per μm at 5.36 eV, and at 6.05 eV all of them do, a spread of 0.69 eV. The first polarisation lies at 53° from b and the last at 27° from a, 80° apart.", "Up to 12 eV, the mean ε₂, smoothed by 0.1 eV, has 5 peaks, of which the lowest in energy and the most prominent are 1.4 at 5.6 eV, 2.8 at 7.4 eV, 2.6 at 8.1 eV and 2.3 at 10.5 eV.", "The onsets share the error of HSE06's gap. In our tests on crystals other than halides to which it gave 4 to 6 eV, HSE06 missed 14 measured band gaps by 0.4 eV on average, nearly always too narrow, and 28 edges of absorption by as much, either way."]}, "run_times": {"this_property": ["Our DFT code, HSE06 single point with band energies (78 atoms, 8 k-points, bands at 5 k-points): 5.6 min on 32 vCPUs (AMD EPYC).", "Our DFT code, r²SCAN+rVV10 single point with independent-particle optics (78 atoms, 36 k-points, 339 bands, k·p interpolation between the k-points): 88 s on 16 vCPUs (AMD EPYC).", "Our DFT code, r²SCAN+rVV10 single point with independent-particle optics (78 atoms, 36 k-points, 1 k-point for the optics, 126 empty bands): 66 s on 16 vCPUs (AMD EPYC).", "Together these used 3.7 vCPU-hours."]}}